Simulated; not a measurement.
{"formula": "TlNpSbO6", "space_group": "Imma", "property": "relaxed structure and formation energy", "method": {"name": "r²SCAN", "program": "dft", "known_error": "On compounds of Pa to Cm in our tests, with or without rVV10, it missed over 50 measured formation enthalpies by 0.07 to 0.08 eV per atom and 147 volumes by 2.2% on average."}, "notes": ["A learned potential took the relaxation's first steps, and DFT finished it. No distortion of lower symmetry was looked for, except any that an order of spins or orbitals brings, so the crystal may be unstable against one.", "The values with spin–orbit coupling rest on a further run, with no atom moved and the spins started along c. All the others leave it out. With Pa to Cm we haven't tested the coupling's effect on the formation energy against measurement, and it can differ much between functionals and between programs.", "The hull is built from a list of measured and predicted phases of these elements, in the same method. Most of those were relaxed by a learned potential and then loosely by DFT, which in a few left the potential's cell as it was.", "In our tests the cohesive energies of Th to Cm missed by up to 1 eV per atom.", "Without spin–orbit coupling, which lowers free atoms of Tl, Pb, Bi and Po, the cohesive energy is too high.", "A label such as O1 counts that element's sites, in the structure's order.", "Our list of phases has no other structure of this formula, so none was compared.", "A partly filled 5f shell has several states in r²SCAN, and a calculation can end in one that is up to 0.1 eV per atom above the lowest, with another gap and another ranking of the magnetic orders.", "The moments on neptunium are the spins alone, without the orbital moment, which opposes the spin and is usually as large or larger. The real moments on neptunium, and their order, may be quite different, or they may vanish.", "Neptunium has no stable isotope, so this crystal is radioactive.", "With spin–orbit coupling a gap in r²SCAN is usually too narrow, so it needn't be nearer the real one than the gap without.", "r²SCAN can choose the wrong magnetic order, or give one to a crystal that really has none."], "structure": {"cell": {"a": 7.316, "b": 7.82, "c": 10.698}, "sites": [["Tl", "4e", 0, 0.25, 0.5658], ["Np", "4a", 0, 0, 0], ["Sb", "4c", 0.25, 0.25, 0.25], ["O", "4e", 0, 0.25, 0.3173], ["O", "4e", 0, 0.25, 0.934], ["O", "16j", 0.1981, 0.07, 0.1242]], "relaxed_in": "r²SCAN", "before_relaxation": {"source": "a calculated one from the Alexandria database", "space_group": "Imma", "cell": {"a": 7.402, "b": 7.897, "c": 10.83}, "sites": [["Tl", "4e", 0, 0.25, 0.5699], ["Np", "4a", 0, 0, 0], ["Sb", "4c", 0.25, 0.25, 0.25], ["O", "4e", 0, 0.25, 0.3202], ["O", "4e", 0, 0.25, 0.9357], ["O", "16j", 0.196, 0.069, 0.1245]]}}, "values": {"formation_energy_eV_per_atom": -2.084, "energy_above_hull_meV_per_atom": 12, "cohesive_energy_eV_per_atom": 4.98, "band_gap_eV": 1.67, "gap_is_direct": true, "least_direct_gap_eV": 1.67, "density_g_per_cm3": 7.15, "volume_Å3_per_atom": 17.0, "magnetic_order": "antiferromagnetic", "kind_of_order_is_decided_in_this_method": true, "net_moment_μB_per_formula_unit": 0.0, "formation_energy_with_spin_orbit_eV_per_atom": -2.091, "band_gap_with_spin_orbit_eV": 1.52, "dimensions_of_bonding": 3, "is_polar": false, "nearest_neighbours_Å": {"Sb–O": 1.97, "Np–O": 2.04, "Tl–O": 2.66}, "neighbours": {"Tl": "1 O at 2.66 Å [8 more O at 3.32 to 3.40 Å]", "Np": "6 O (4 at 2.04 and 2 at 2.08 Å) [NpO₆ octahedron]", "Sb": "6 O (2 at 1.97 and 4 at 1.98 Å) [SbO₆ octahedron, angles 86 to 94°]", "O1": "2 Sb at 1.97 Å (137° apart) and 1 Tl at 2.66 Å", "O2": "2 Np at 2.08 Å (140° apart)", "O3": "1 Sb at 1.98 Å and 1 Np at 2.04 Å"}, "shortest_distances_of_other_pairs_Å": {"Sb–Sb": 3.66, "Np–Sb": 3.78, "Tl–Sb": 3.84, "Np–Np": 3.91}, "lowest_mixture_of_other_formulas": [{"formula": "TlSbO3", "space_group": "R-3", "share_of_atoms": 0.556, "formation_energy_eV_per_atom": -1.397, "structure_is_from": "the Materials Project"}, {"formula": "NpO3", "space_group": "I4/mcm", "share_of_atoms": 0.444, "formation_energy_eV_per_atom": -2.971, "structure_is_by_analogy": true}], "energy_above_that_mixture_meV_per_atom": 12}, "notes_on_the_results": {"notes": ["Through its 6 O, Np shares corners with 2 Np (Np–O–Np 140°) and 4 Sb. Through its 6 O, Sb shares corners with 4 Np and 2 Sb (Sb–O–Sb 137°). That count leaves out Tl.", "The formation energy is relative to hcp Tl, α-Np, rhombohedral Sb and O₂ molecules.", "The band gap is direct, at the zone-boundary point k = (0, 0, 1). The valence bands are as high at Γ, to within 0.01 eV. r²SCAN puts the filled 5f levels of neptunium too high and the empty ones too low, so the real gap may be much wider than r²SCAN's, as it was by 1.5 to 2 eV in our tests of three dioxides. Here k is in the reciprocal axes of the conventional cell."]}, "run_times": {"relaxation_and_ground_state": ["The learned potential PET-OMat, first guess at the structure, which DFT may not use (18 atoms): 13 s on 4 vCPUs (AMD EPYC).", "r²SCAN single point, 8 runs: from 11 s (18 atoms, 3×3×3 k-mesh, light settings) to 97 s (18 atoms, 32 k-points, spin-polarised, light settings) on 4 vCPUs (Intel Xeon), summing to 6.2 min.", "r²SCAN single point, 12 runs (spin-polarised): from 14 s to 2.0 min (both of those: 36 atoms, 16 k-points, light settings) on 16 vCPUs (Intel Xeon), summing to 9.6 min.", "r²SCAN relaxation, 3 runs (18 atoms, spin-polarised): from 71 s (45 k-points, 6 steps) to 1.8 min (5×5×5 k-mesh, 3 steps) on 16 vCPUs (Intel Xeon), summing to 4.5 min.", "r²SCAN single point with band energies, 3 runs (18 atoms, spin-polarised): from 25 s (3×3×3 k-mesh, bands at 12 k-points) to 92 s (5×5×5 k-mesh, bands at 78 k-points) on 16 vCPUs (Intel Xeon), summing to 2.8 min.", "r²SCAN+SOC single point with band energies, 2 runs (18 atoms, 3×3×3 k-mesh): 1.9 min (bands at 12 k-points) and 5.4 min (with a search for the band edges over many further k-points) on 16 vCPUs (Intel Xeon).", "Together these used 6.9 vCPU-hours."]}}